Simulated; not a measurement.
{"formula": "Li2BiPuO6", "space_group": "R-3", "property": "refractive index and optical absorption", "method": {"name": "r²SCAN by independent particles, moved to HSE06's gap, without excitons, local fields, phonons or spin–orbit coupling", "program": "dft", "known_error": "We have no test on magnets, and in our tests on 54 other crystals with direct gaps over 1.2 eV, it missed the refractive index measured below the gap by 3% on average."}, "notes": ["In a magnet one shift for all transitions is crude, and those within an ion's own shell, which colour many such crystals, are missing. With Bi and Pu, spin–orbit coupling could lower the edge by anything from almost nothing to about 1.2 eV, and no value from this spectrum is corrected for that. If p, d or f levels of Bi and Pu form a band edge, spin–orbit coupling mixes them, which can brighten a weak or forbidden transition, though not one that parity forbids, and can shrink the spread between polarisations. r²SCAN misplaces the f levels of Pu, so the transitions from or to them are unreliable.", "Spin–orbit coupling, which is left out, splits a partly filled f shell, and may change the gap and this spectrum markedly.", "The onsets share the error of HSE06's gap. We have no test on such magnets, and in our tests on four magnetic dioxides of actinides HSE06 missed the measured gap by 0.3 eV on average.", "The remaining notes are on the crystal's structure and ground state.", "A partly filled 5f shell has several states in r²SCAN, and a calculation can end in one that is up to 0.1 eV per atom above the lowest, with another gap and another ranking of the magnetic orders.", "r²SCAN puts the filled 5f levels of plutonium too high and the empty ones too low, so the real gap may be much wider than r²SCAN's, as it was by 1.5 to 2 eV in our tests of three dioxides.", "With spin–orbit coupling a gap in r²SCAN is usually too narrow, so it needn't be nearer the real one than the gap without.", "r²SCAN can choose the wrong magnetic order, or give one to a crystal that really has none."], "caution": "The crystal's structure or ground state is in some doubt; see the notes after the results.", "values": {"refractive_index_at_long_wavelengths": 2.58, "electronic_permittivity": 6.64, "refractive_index_at_589_nm": 3.36, "refractive_index_at_589_nm_by_polarisation": {"across c": 3.14, "along c": 3.77}, "birefringence_at_long_wavelengths": 0.096, "birefringence_at_589_nm": 0.63, "abbe_number": null, "onset_of_direct_absorption_at_1_per_μm_eV": 2.11, "onset_above_band_gap_eV": 0.0, "onset_of_direct_absorption_at_10_per_μm_eV": 2.24, "direct_absorption_at_589_nm_per_μm": 0, "efficiency_of_an_ideal_solar_cell_0.5_μm_thick_by_direct_absorption_percent": 20.3}, "structure": {"cell": {"a": 5.327, "c": 15.765}, "sites": [["Li", "6c", 0, 0, 0.2008], ["Bi", "3a", 0, 0, 0], ["Pu", "3b", 0, 0, 0.5], ["O", "18f", 0.0136, 0.3613, 0.2374]], "relaxed_in": "r²SCAN", "starting_structure": "a calculated one from the Alexandria database"}, "ground_state": {"method": "r²SCAN", "program": "dft", "energy_above_hull_meV_per_atom": 42, "magnetic_order": "antiferromagnetic"}, "notes_on_the_results": {"notes": ["Every transition is moved up by 0.80 eV, which makes the least direct gap 2.11 eV, as in HSE06. That is also its band gap.", "The transition across r²SCAN's least direct gap is weak: its Kane energy 2|p|²/m is 0.75 eV, as a mean over polarisations (0.00 across c and 2.2 along c). The first transition at that point whose mean Kane energy is 1 eV or more lies 1.23 eV higher.", "Some polarisation reaches 1 per μm at 2.11 eV, and at 2.21 eV all of them do, a spread of 0.10 eV. By axis, it is first reached at 2.21 eV across c and 2.11 eV along c.", "Up to 9 eV, the mean ε₂, smoothed by 0.1 eV, has peaks of 6.4 at 2.4 eV, 8.6 at 3.5 eV and 6.5 at 6.0 eV.", "The mean index doesn't rise from 656 nm to 486, where it is 2.97 and 2.81, so it has no Abbe number.", "Sunlight (AM1.5G) offers 12.3 mA/cm² above the band gap of 2.11 eV, of which a film 500 nm thick on a mirror, with no reflection at its front, absorbs 12.2. With only the radiative loss of a perfect absorber with that gap, a film's efficiency would be 20.3%.", "The remaining notes are on the crystal's structure and ground state.", "The ground state's moments on plutonium are the spins alone, without the orbital moments that spin–orbit coupling brings. The real moments on plutonium, and their order, may be quite different, or they may vanish."]}, "run_times": {"this_property": ["HSE06 single point with band energies, 2 runs (20 atoms, 32 k-points, bands at 1 k-point, spin-polarised): 2.1 to 3.2 min each on 16 vCPUs (Intel Xeon).", "PBEsol+U single point, 2 runs (20 atoms, 16 k-points, spin-polarised): 11 to 14 s each on 4 vCPUs (Intel Xeon).", "PBEsol+U search for the lowest filling of the orbitals (20 atoms, 16 k-points, spin-polarised, light settings): 14 s on 4 vCPUs (Intel Xeon).", "r²SCAN single point with independent-particle optics, 2 runs (20 atoms, 196 k-points, spin-polarised): 34 s (1 k-point for the optics, 50 empty bands) and 14 min (82 empty bands, k·p interpolation between the k-points) on 16 vCPUs (Intel Xeon).", "Together these used 5.2 vCPU-hours."]}}